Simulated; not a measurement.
{"formula": "BaAu2Sb2", "space_group": "P2_1/m", "property": "Mössbauer parameters", "of": {"nucleus": "121Sb"}, "method": {"name": "r²SCAN+rVV10", "program": "dft", "known_error": "In our tests its isomer shifts missed 16 measured ones by 0.5 mm/s on average, and its quadrupole couplings missed 83 measured ones of various elements, three of them Sb's, by 10% in the median."}, "notes": ["The parameters are for atoms at rest. The coupling is eQVzz, for a tabulated quadrupole moment Q of −543 mb (Stone, IAEA, INDC(NDS)-0833, 2021). A site's number counts its element's sites in the structure's order.", "The isomer shift is against InSb, from the density at the nucleus by a straight line that is fitted to measured shifts. In our tests that line put InSb itself at +0.47 mm/s, and not at zero. How well it ranks similar crystals hasn't been tested.", "Spin–orbit coupling is left out, which can move the gradients at and beside Au and Sb. In our tests it moved some heavy elements' by next to nothing, and Bi's in Bi₂Se₃ by over half."], "values": {"sites": {"Sb1": {"isomer_shift_mm_per_s": 0.36, "quadrupole_coupling_mm_per_s": 2.39, "Vzz_1e21_V_per_m2": -5.45, "asymmetry": 0.54, "Vzz_axis": "along a"}, "Sb2": {"isomer_shift_mm_per_s": -1.98, "quadrupole_coupling_mm_per_s": 10.42, "Vzz_1e21_V_per_m2": -23.8, "asymmetry": 0.17, "Vzz_axis": "along c"}}, "mean_isomer_shift_mm_per_s": -0.81}, "structure": {"cell": {"a": 4.939, "b": 4.823, "c": 11.026, "beta": 91.2}, "sites": [["Ba", "2e", 0.2395, 0.25, 0.2443], ["Au", "2e", 0.2461, 0.25, 0.6309], ["Au", "2e", 0.8108, 0.25, 0.0023], ["Sb", "2e", 0.3034, 0.25, 0.8761], ["Sb", "2e", 0.7455, 0.25, 0.5008]], "relaxed_in": "r²SCAN+rVV10", "starting_structure": "a calculated one from the Materials Project"}, "ground_state": {"method": "r²SCAN+rVV10", "program": "dft", "energy_above_hull_meV_per_atom": 0, "magnetic_order": "none"}, "notes_on_the_results": {"notes": ["By Löwdin's projections, Sb1's valence shell holds 1.65 s and 3.73 p electrons, of which the p orbital along the axis of Vzz holds 1.28 electrons, and the two across it 1.22 each on average; Sb2's valence shell holds 1.75 s and 3.49 p electrons, of which the p orbital along the axis of Vzz holds 1.32 electrons, and the two across it 1.08 each on average. These counts move charge from anions to cations, so they compare only between sites with like neighbours, and to about 0.03 electron. They can explain a change of tens of percent in a gradient, but no smaller one. In a few test crystals an s electron was worth about −19 mm/s of shift, and a p electron +1."]}, "run_times": {"this_property": ["r²SCAN+rVV10 single point with electric field gradients, 2 runs (10 atoms): 19 s (726 k-points) and 40 s (1,560 k-points) on 16 vCPUs (AMD EPYC).", "r²SCAN+rVV10 single point (10 atoms, 360 k-points): 30 s on 16 vCPUs (Intel Xeon).", "Together these used 24 vCPU-minutes."]}}